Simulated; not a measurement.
{"formula": "NbAs", "space_group": "I4_1md", "property": "core-level shift in X-ray photoemission", "of": {"line": "Nb 3d", "reference": "niobium, in space group 229"}, "method": {"name": "r²SCAN without spin–orbit coupling, with a core electron lifted to the Fermi level on one atom in a supercell of 36 atoms, and the valence electrons relaxed (ΔSCF). Our own script subtracts the reference crystal's result", "program": "VASP 6.6.1", "known_error": "In our tests on 43 lines of metals it missed the measured shifts by 0.3 eV on average, and Pd's and Pt's in intermetallics were about 0.6 too high."}, "notes": ["A positive shift is a higher binding energy than the reference's. The initial-state part is from the level's depth in the ground state, and the screening part is positive where the hole is screened less well than in the reference. Satellites, vibrations and surfaces are left out.", "The level's depth is from the crystal's own cell, and the screening part from two runs of the supercell with the same settings, with the hole and without. There the hole's atom is a species of its own, and the others may have softer PAW files.", "The reference was calculated at its measured structure."], "caution": "The crystal's structure or ground state is in some doubt; see the notes after the results.", "structure": {"cell": {"a": 3.458, "c": 11.763}, "sites": [["Nb", "4a", 0, 0, 0], ["As", "4a", 0, 0, 0.4178]], "relaxed_in": "r²SCAN", "starting_structure": "a measured one from the Crystallography Open Database"}, "values": {"binding_energy_from_the_fermi_level_eV": 203.44, "binding_energy_shift_eV": 1.14, "initial_state_part_eV": 1.2, "screening_part_eV": -0.06, "counted_from": "the Fermi level", "reference_counted_from": "the Fermi level"}, "ground_state": {"method": "r²SCAN", "program": "our DFT code", "energy_above_hull_meV_per_atom": 0, "magnetic_order": "none"}, "notes_on_the_results": {"notes": ["The remaining notes are on the crystal's structure and ground state.", "Only estimates put some other structures of this formula higher, so one may still be lower. They rest partly on a stored DFT result in ABINIT's r²SCAN, shifted by a fit to the scale of our DFT code's r²SCAN, and partly on a structure that a learned potential relaxed, and DFT didn't.", "The ground state's bands, in r²SCAN, touch or overlap only slightly, and that functional can close a real gap."]}, "run_times": {"this_property": ["VASP, r²SCAN ground state with its core levels, 2 runs: 19 s (1 atom, 23×23×23 k-mesh) and 42 s (4 atoms, 3,087 k-points) on 16 vCPUs (AMD EPYC).", "VASP, r²SCAN ΔSCF core-level binding energy from a ground state and a core-hole run, 2 runs: 5.1 min (36 atoms, 45 k-points) and 7.2 min (27 atoms, 4×4×4 k-mesh) on 16 vCPUs (AMD EPYC).", "Together these used 3.6 vCPU-hours.", "Its runs, timed or not, include those on its reference."]}}